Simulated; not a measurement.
{"formula": "TiAl14", "space_group": "P4_2/mnm", "property": "plasma frequency and Fermi velocity", "method": {"name": "r²SCAN", "program": "The DFT code and BoltzTraP2 26.3.1", "known_error": "In our tests on 28 metals, its plasma frequencies missed the measured ones by 13% in the median and were mostly too high, most of all in the magnets Fe and FeSn, at 1.7 and 2.6 times the measured."}, "notes": ["BoltzTraP2 interpolated the bands from 1980 irreducible k-points. The sums over the Fermi surface are at 300 K, without spin–orbit coupling. The plasma frequency is Drude's, unscreened. All electrons are taken to have one mean free path λ, which isn't calculated. Correlations that make electrons heavier are left out."], "values": {"plasma_frequency_eV": 5.01, "rms_fermi_velocity_1e5_m_per_s": 6.29, "resistivity_times_mean_free_path_1e-16_ohm_m2": 13.7, "lowest_plasma_frequency_eV": 4.17, "highest_plasma_frequency_eV": 6.35, "resistivity_times_mean_free_path_along_best_axis_1e-16_ohm_m2": 9.09, "resistivity_times_mean_free_path_along_worst_axis_1e-16_ohm_m2": 18.4}, "structure": {"cell": {"a": 9.664, "c": 5.226}, "sites": [["Ti", "2a", 0, 0, 0], ["Al", "4f", 0.4035, 0.4035, 0], ["Al", "8i", 0.0737, 0.7327, 0], ["Al", "8i", 0.1303, 0.4583, 0], ["Al", "8j", 0.1745, 0.1745, 0.2498]], "relaxed_in": "r²SCAN", "starting_structure": "a calculated one from the Open Quantum Materials Database"}, "ground_state": {"method": "r²SCAN", "program": "dft", "energy_above_hull_meV_per_atom": 103, "magnetic_order": "none"}, "notes_on_the_results": {"notes": ["The plasma frequency is 4.17 eV in the ab plane and 6.35 along c, with a root mean square of 5.01. On their own k-mesh, these sums have 0.39 states per eV and atom at the Fermi level.", "The resistivity times λ is 18.4 × 10⁻¹⁶ Ω m² in the ab plane and 9.09 along c, with a harmonic mean of 13.7."]}, "run_times": {"this_property": ["r²SCAN single point with band energies, 12 runs (30 atoms, 90 k-points): from 9 s (bands at 60 k-points) to 2.1 min (bands at 990 k-points) on 16 vCPUs, summing to 11 min.", "BoltzTraP2, band interpolation and Boltzmann transport, 6 runs (30 atoms, 14 bands): from 4 s (27 irreducible k-points) to 36 s (1,980 irreducible k-points) on 4 vCPUs (AMD EPYC), summing to 70 s.", "Together these used 2.9 vCPU-hours."]}}